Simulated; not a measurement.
{"formula": "Y3Ni2RhIn3", "space_group": "P-62m", "property": "Bader charges", "method": {"name": "r²SCAN, with Bader's analysis of the density", "program": "our DFT code", "known_error": "In our tests on over 100 crystals, our DFT code's and VASP's mean charges of an element differed by 0.01 e in the median, and by about 0.3 e at most, in perchlorates, where our DFT code's match a calculation with all the electrons."}, "notes": ["A Bader charge is not an oxidation state: in a salt it's usually smaller, and in an alloy it also counts how the atoms share the space.", "Our own script averages the atoms' charges, and gives any maximum of the density on a bond between two like atoms of a non-metal or metalloid to those atoms.", "Electrons between the atoms, as in an electride, count as an atom's unless the density has a maximum there."], "values": {"mean_charges_e": {"Y": 1.61, "Ni": -1.3, "Rh": -1.29, "In": -0.31}, "mean_basin_volumes_Å3": {"Y": 16.1, "Ni": 22.3, "Rh": 22.3, "In": 23.3}}, "structure": {"cell": {"a": 7.442, "c": 3.853}, "sites": [["Y", "3f", 0.4066, 0, 0], ["Ni", "2d", "1/3", "2/3", 0.5], ["Rh", "1a", 0, 0, 0], ["In", "3g", 0.7378, 0, 0.5]], "relaxed_in": "r²SCAN", "starting_structure": "a calculated one from the Open Quantum Materials Database"}, "ground_state": {"method": "r²SCAN", "program": "our DFT code", "energy_above_hull_meV_per_atom": 36, "magnetic_order": "none"}, "run_times": {"this_property": ["Our DFT code, r²SCAN single point with Bader charges (9 atoms, 637 k-points): 45 s on 4 vCPUs (AMD EPYC)."]}}